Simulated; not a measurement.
{"formula": "IrPtZn6", "space_group": "Fmmm", "property": "orbital make-up of the electronic states", "method": {"name": "r²SCAN, with Löwdin's projections of the states", "program": "our DFT code", "known_error": "In our tests on 61 crystals, our DFT code and VASP agreed within 0.05 eV on a centre and 1 point on a share nine times in ten, but another choice of orbitals often changes a share by 10 to 60% of itself, and typically moves a centre by 0.1 eV, or by 0.3 for an early metal's d and 0.7 for a metal's p."}, "notes": ["Our DFT code projects the states on free atoms' orbitals, made orthogonal by Löwdin's method, and our own script averages over energy, so counts and shares are approximate.", "A shell's centre is the mean energy of the middle 80% of its filled states, over all its element's atoms, and its marks are the means around their 10% and 90% points. Its count includes its share of the bonds, so a formally empty shell has one too.", "In our tests against measurement (in arXiv:1505.05245 and arXiv:2007.11150), r²SCAN put the d states of Zn and Cd 1.6 to 3.2 eV too high.", "Energies are from the Fermi level, and states are counted down to −12 eV, or −17 for Zn 3d. A shell may have gaps between its marks, so its centre is a mean and needn't be a level. Weight in a distant band can pull a mark far out, and the centre too.", "Densities of states are of both spins, and are converged to about 5%, except beside narrow peaks and in dips. Those at the Fermi level are averaged over about 0.1 eV, so beside a steep edge they take in its tail.", "These states are calculated without spin–orbit coupling, which would split Ir 5d and Pt 5d."], "caution": "Some of these results are doubtful; see the notes after them.", "structure": {"cell": {"a": 5.723, "b": 7.388, "c": 10.62}, "sites": [["Ir", "4a", 0, 0, 0], ["Pt", "4b", 0, 0, 0.5], ["Zn", "8i", 0, 0, 0.2473], ["Zn", "16j", 0.25, 0.25, 0.1215]], "relaxed_in": "r²SCAN", "starting_structure": "a calculated one from the Alexandria database"}, "values": {"filled_shells": {"Ir 5d": {"electrons_per_atom": 8.6, "centre_eV": -2.55, "lower_mark_eV": -5.6, "upper_mark_eV": -1.0}, "Pt 5d": {"electrons_per_atom": 9.3, "centre_eV": -3.65, "lower_mark_eV": -6.3, "upper_mark_eV": -1.7}, "Zn 3d": {"electrons_per_atom": 10.0, "centre_eV": -7.68, "lower_mark_eV": -8.3, "upper_mark_eV": -7.0}}, "states_at_the_fermi_level_per_eV_per_atom": 0.31, "mean_states_per_eV_per_atom_in_ranges_from_the_fermi_level": {"−1.5 to 0 eV": 0.43, "−0.3 to 0 eV": 0.31, "0 to 0.3 eV": 0.33, "0 to 1.5 eV": 0.27}, "shares_at_the_fermi_level_percent": {"Ir 5d": 19, "Pt 5d": 7, "Zn 3d": 2, "the rest": 72}, "states_at_the_fermi_level_per_eV_per_atom_of_its_element": {"Ir 5d": 0.48, "Pt 5d": 0.18, "Zn 3d": 0.01}}, "ground_state": {"method": "r²SCAN", "program": "our DFT code", "energy_above_hull_meV_per_atom": 103, "magnetic_order": "none"}, "notes_on_the_results": {"notes": ["Within 1.5 eV of the Fermi level the density of states, per eV and atom and averaged over about 0.1 eV, is highest (0.72) at the lower end of that range. Within 1.5 eV of the Fermi level it is lowest (0.23) at +1.15 eV.", "The rest of the states lies in shells that aren't named, such as most elements' outer s, or in no orbital, as between the atoms. At the Fermi level it is so large that the named shells are a poor description. Most metals' empty p shells aren't projected on, so their neighbours' counts and shares take in part of that weight."]}, "run_times": {"this_property": ["Our DFT code, r²SCAN single point with density of states (8 atoms, 9×9×9 k-mesh, 16×16×16 k-mesh for the density of states): 44 s on 16 vCPUs (Intel Xeon)."]}}